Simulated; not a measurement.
{"series": "IrCl3* + Si* → IrCl2* + SiCl*, on the clean faces of conductors", "what_changes": "the face", "about": "These values are gathered from the members' own records, and the series may have further members that aren't given here. A pair of members is compared in the methods that have both. The methods disagree on it if two put it in opposite orders, each by more than any stated margin, and it's otherwise too close to tell if one is within that margin. Signs are counted likewise. A percentage is null where the mean size is within the margin. Agreement between methods doesn't show that they're right.", "quantities": [{"quantity": "the reaction's energy, in eV", "methods_and_checks": ["Plane-wave PAW DFT. rev-vdW-DF2 made the structures and vibrations, from starts that learned potentials proposed, and r²SCAN+rVV10, optB88-vdW and RPBE are single points on those structures. optB88-vdW is close kin to rev-vdW-DF2, so their agreement shows little, and RPBE has no dispersion, so it binds large fragments too weakly. A star marks what is adsorbed. Each fragment is alone in its cell on a clean face, where a film that grows is crowded and rough. Energies are electronic, with no zero-point energy unless they say so. Against 9 binding energies of H, O and small molecules on Ru, Rh and Ir, derived from measurements, the mean absolute error was 0.33 eV (29% of the mean size) in rev-vdW-DF2, 0.49 (43%) in r²SCAN+rVV10, 0.33 (29%) in optB88-vdW and 0.29 (25%) in RPBE. In rev-vdW-DF2, all of them were too strong. RPBE's error is mostly that of NH₃ and two alkanes, which it binds too weakly or not at all. In rev-vdW-DF2, 7 differences between them of over 0.2 eV (0.61 on average) were 25% off, and 100% had the right sign. So rev-vdW-DF2 missed our pass mark (0.2 eV and 25%, with differences under 50% off and 85% right in sign). Trends between faces are barely tested. No measured case had a halogen, a precursor or a large ligand, or was on Mo or a compound. In all 26 whole reactions that were checked against tabulated enthalpies (of metal halides, carbonyls and RuO₄), all four methods put the way from the gaseous precursor to the film too far uphill, by a mean 1.6 to 1.9 eV a molecule (47% to 57% of the mean size). Their spread doesn't show this error, and how it's shared among the steps is unknown."], "members": [{"member": "Ir(111)", "note": "IrCl2* is 0.15 eV higher in rev-vdW-DF2 in the lowest pose found with no bond past the usual limit.", "rev-vdW-DF2": -0.8, "r²SCAN+rVV10": -0.86, "optB88-vdW": -0.82, "RPBE": -1.17}, {"member": "IrSi(011)", "note": "IrCl3* is 0.27 eV higher in rev-vdW-DF2 in the lowest pose found with no bond past the usual limit.", "rev-vdW-DF2": -0.76, "r²SCAN+rVV10": -0.81, "optB88-vdW": -0.68, "RPBE": -0.9}], "agreement": {"margin": 0.05, "all methods but RPBE": {"on_each_member's_sign": {"agree": 2, "disagree": 0}, "on_each_pair's_order": {"agree": 0, "disagree": 0, "too_close_to_tell": 1}}, "all methods": {"on_each_member's_sign": {"agree": 2, "disagree": 0}, "on_each_pair's_order": {"agree": 0, "disagree": 0, "too_close_to_tell": 1}}, "r²SCAN+rVV10 against rev-vdW-DF2": {"on_each_member's_sign": {"agree": 2, "disagree": 0}, "on_each_pair's_order": {"agree": 0, "disagree": 0, "too_close_to_tell": 1}, "mean_difference": -0.055, "mean_absolute_difference_as_percent_of_the_mean_size": 7.1, "mean_absolute_difference_in_changes_between_members_as_percent_of_their_mean_size": null}, "optB88-vdW against rev-vdW-DF2": {"on_each_member's_sign": {"agree": 2, "disagree": 0}, "on_each_pair's_order": {"agree": 0, "disagree": 0, "too_close_to_tell": 1}, "mean_difference": 0.03, "mean_absolute_difference_as_percent_of_the_mean_size": 6.4, "mean_absolute_difference_in_changes_between_members_as_percent_of_their_mean_size": null}, "RPBE against rev-vdW-DF2": {"on_each_member's_sign": {"agree": 2, "disagree": 0}, "on_each_pair's_order": {"agree": 0, "disagree": 0, "too_close_to_tell": 1}, "mean_difference": -0.255, "mean_absolute_difference_as_percent_of_the_mean_size": 32.7, "mean_absolute_difference_in_changes_between_members_as_percent_of_their_mean_size": null}}}, {"quantity": "the barrier, as the rise from the reactants to the highest of them, the top and the products, in eV", "methods_and_checks": ["Plane-wave PAW DFT. rev-vdW-DF2 made the structures and vibrations, from starts that learned potentials proposed, and r²SCAN+rVV10, optB88-vdW and RPBE are single points on those structures. optB88-vdW is close kin to rev-vdW-DF2, so their agreement shows little, and RPBE has no dispersion, so it binds large fragments too weakly. A star marks what is adsorbed. Each fragment is alone in its cell on a clean face, where a film that grows is crowded and rough. Energies are electronic, with no zero-point energy unless they say so. Against 15 barriers of small molecules on Ru, Rh, Ir and NiAl, derived from measurements (three are those of functionals that match molecular beams, one of them RPBE), the mean absolute error was 0.41 eV (46% of the mean size) in rev-vdW-DF2, 0.50 (55%) in r²SCAN+rVV10, 0.35 (39%) in optB88-vdW and 0.16 (18%) in RPBE. On average rev-vdW-DF2 put the 7 from the gas 0.56 eV (77%) too low, the 5 splittings on the surface 0.29 eV (31%) too low and the 3 recombinations 0.28 eV (22%) too high. In rev-vdW-DF2, 29 differences between them of over 0.2 eV (0.87 on average) were 58% off, and 86% had the right sign. So rev-vdW-DF2 missed our pass mark (0.2 eV and 25%, with differences under 50% off and 85% right in sign). RPBE met it. Trends between faces are barely tested. No measured case had a halogen, a precursor or a large ligand, or was on Mo or a silicide. In all 26 whole reactions that were checked against tabulated enthalpies (of metal halides, carbonyls and RuO₄), all four methods put the way from the gaseous precursor to the film too far uphill, by a mean 1.6 to 1.9 eV a molecule (47% to 57% of the mean size). Their spread doesn't show this error, and how it's shared among the steps is unknown."], "members": [{"member": "Ir(111)", "note": "IrCl2* is 0.15 eV higher in rev-vdW-DF2 in the lowest pose found with no bond past the usual limit. The minimum just before the top, with the reactants side by side, lies 0.21 eV below them apart, so the barrier from there is that much higher.", "rev-vdW-DF2": 0.04, "r²SCAN+rVV10": 0.03, "optB88-vdW": 0.06, "RPBE": 0.05}, {"member": "IrSi(011)", "note": "IrCl3* is 0.27 eV higher in rev-vdW-DF2 in the lowest pose found with no bond past the usual limit. The top moves an atom of the slab by 0.77 Å, so it doesn't simply lie on the face as that was cut. ", "rev-vdW-DF2": 0.33, "r²SCAN+rVV10": 0.46, "optB88-vdW": 0.26, "RPBE": 0.1}], "agreement": {"margin": 0.05, "all methods but RPBE": {"on_each_member's_sign": {"agree": 1, "disagree": 0, "too_close_to_tell": 1}, "on_each_pair's_order": {"agree": 1, "disagree": 0}}, "all methods": {"on_each_member's_sign": {"agree": 1, "disagree": 0, "too_close_to_tell": 1}, "on_each_pair's_order": {"agree": 0, "disagree": 0, "too_close_to_tell": 1}}, "r²SCAN+rVV10 against rev-vdW-DF2": {"on_each_member's_sign": {"agree": 1, "disagree": 0, "too_close_to_tell": 1}, "on_each_pair's_order": {"agree": 1, "disagree": 0}, "mean_difference": 0.06, "mean_absolute_difference_as_percent_of_the_mean_size": 37.8, "mean_absolute_difference_in_changes_between_members_as_percent_of_their_mean_size": 48.3}, "optB88-vdW against rev-vdW-DF2": {"on_each_member's_sign": {"agree": 1, "disagree": 0, "too_close_to_tell": 1}, "on_each_pair's_order": {"agree": 1, "disagree": 0}, "mean_difference": -0.025, "mean_absolute_difference_as_percent_of_the_mean_size": 24.3, "mean_absolute_difference_in_changes_between_members_as_percent_of_their_mean_size": 31.0}, "RPBE against rev-vdW-DF2": {"on_each_member's_sign": {"agree": 1, "disagree": 0, "too_close_to_tell": 1}, "on_each_pair's_order": {"agree": 0, "disagree": 0, "too_close_to_tell": 1}, "mean_difference": -0.11, "mean_absolute_difference_as_percent_of_the_mean_size": 64.9, "mean_absolute_difference_in_changes_between_members_as_percent_of_their_mean_size": 82.8}}}]}